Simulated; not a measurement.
{"formula": "LiLa2SbO6", "space_group": "P2_1/c", "property": "surface energy and band edges", "of": {"face": "(0 1 1)", "terminations": ["half a plane of Li, with O at 0.79 Å beneath it as cut", "half a plane of Li, with O at 0.79 Å beneath it as cut"]}, "method": {"name": "r²SCAN on a slab, with HSE06 for the band edges that are marked so", "program": "dft", "known_error": "In our tests on ten faces, ionisation energies were on average 0.4 eV off in HSE06 and 0.8 in r²SCAN, and up to 1.1 and 1.7 too low (MgO), and seven faces' affinities 0.3 and 0.4 eV off on average, and up to 0.9 and 1.2; the surface energy is untested."}, "notes": ["The band edges are the crystal's own, and leave out the face's states in the gap, which either side may hold.", "The cut leaves half of one plane on each side, and a face that ends in a whole plane can have very different values.", "The cut breaks 14.5 La–O (2.43 to 2.84 Å) and 10.9 Li–O (2.14 to 2.16 Å) bonds per nm², for the two new faces together.", "The slab's two sides end in the same planes, but their atoms may lie differently, so its energy and stress are their means, and any pair of numbers has one for each.", "The slab is bare and stoichiometric. A learned potential (PET-OMat) chose its cut and starting positions, from which r²SCAN relaxed it, with its middle held. A reconstruction may have been missed.", "The values leave out spin–orbit coupling.", "The remaining notes are on the crystal's structure and ground state.", "The gap in r²SCAN is typically 20 to 30% too narrow, by our tests."], "caution": "Some of these results are doubtful; see the notes after them.", "structure": {"cell": {"a": 5.625, "b": 5.734, "c": 9.744, "beta": 125.01}, "sites": [["Li", "2a", 0, 0, 0], ["La", "4e", 0.2383, 0.0452, 0.749], ["Sb", "2d", 0.5, 0, 0.5], ["O", "4e", 0.1725, 0.1969, 0.4549], ["O", "4e", 0.2566, 0.718, 0.4507], ["O", "4e", 0.349, 0.0264, 0.2598]], "relaxed_in": "r²SCAN", "starting_structure": "a measured one from the Crystallography Open Database", "slab": {"atoms": 100, "thickness_A": 23.3, "surface_cell": {"a": 5.62, "b": 9.83, "gamma": 90.2}}}, "values": {"mean_surface_energy_J_per_m2": 0.94, "ionisation_energy_eV": [5.45, 5.44], "electron_affinity_eV": [0.52, 0.51], "ionisation_energy_hse06_eV": [6.14, 6.13], "electron_affinity_hse06_eV": [0.14, 0.12], "filled_surface_states_above_valence_top_eV": 0.15, "empty_surface_states_below_conduction_bottom_eV": 0.36, "mean_tensile_surface_stress_averaged_over_directions_N_per_m": -0.7, "outer_atoms_move_out_from_slab_middle_A": [{"Li": -0.53}, {"Li": -0.59}]}, "ground_state": {"method": "r²SCAN", "program": "dft", "energy_above_hull_meV_per_atom": 0, "magnetic_order": "none"}, "notes_on_the_results": {"notes": ["The lowest of the face's empty states lies only 0.88 eV under the lower of the two vacuum levels. If it's on that side, it may reach well outside the face.", "The surface stress isn't converged with thickness: a thinner slab gives -0.2 N/m."]}, "run_times": {"this_property": ["The learned potential PET-OMat, first guess at the structure, which DFT may not use (20 atoms): 11 s on 4 vCPUs (AMD EPYC).", "The learned potential PET-OMat, screening and relaxations of candidate slabs, 3 runs (at most 128 atoms): from 2.2 min (1 face) to 16 min (14 faces) on 16 vCPUs (AMD EPYC), summing to 20 min.", "r²SCAN single point, 12 runs (cell with vacuum): from 15 s (40 atoms, 12 k-points) to 78 s (100 atoms, 12 k-points) on 16 vCPUs, summing to 5.8 min.", "r²SCAN single point, 7 runs: from 14 s (20 atoms, 60 k-points) to 34 s (20 atoms, 72 k-points) on 4 vCPUs, summing to 2.8 min.", "r²SCAN relaxation in a fixed cell, 10 runs (cell with vacuum): from 20 s (40 atoms, 9 k-points, 7 steps) to 98 s (100 atoms, 6 k-points, 9 steps) on 16 vCPUs, summing to 7.0 min.", "r²SCAN single point with band energies, 5 runs (12 k-points, cell with vacuum): from 58 s (60 atoms, bands at 22 k-points) to 2.3 min (100 atoms, bands at 22 k-points) on 16 vCPUs (AMD EPYC), summing to 7.3 min.", "r²SCAN single point with band energies, 2 runs (20 atoms, bands at 1 k-point): 22 s (24 k-points) and 25 s (36 k-points) on 4 vCPUs (Intel Xeon).", "HSE06 single point with band energies (20 atoms, 24 k-points, bands at 4 k-points): 15 s on 16 vCPUs (AMD EPYC).", "HSE06 single point, 5 runs (6 k-points, cell with vacuum): from 53 s (40 atoms) to 2.0 min (60 atoms) on 16 vCPUs, summing to 5.8 min.", "Together these used 13 vCPU-hours.", "These runs were for 5 cuts of its faces together."]}}